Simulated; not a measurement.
{"formula": "ScRhGe", "space_group": "Pnma", "property": "plasma frequency and Fermi velocity", "method": {"name": "r²SCAN", "program": "The DFT code and BoltzTraP2 26.3.1", "known_error": "In our tests on 28 metals, its plasma frequencies missed the measured ones by 13% in the median and were mostly too high, most of all in the magnets Fe and FeSn, at 1.7 and 2.6 times the measured."}, "notes": ["BoltzTraP2 interpolated the bands from 440 irreducible k-points. The sums over the Fermi surface are at 300 K, without spin–orbit coupling. The plasma frequency is Drude's, unscreened. All electrons are taken to have one mean free path λ, which isn't calculated. Correlations that make electrons heavier are left out."], "values": {"plasma_frequency_eV": 2.64, "rms_fermi_velocity_1e5_m_per_s": 3.63, "resistivity_times_mean_free_path_1e-16_ohm_m2": 27.0, "lowest_plasma_frequency_eV": 2.17, "highest_plasma_frequency_eV": 3.01, "resistivity_times_mean_free_path_along_best_axis_1e-16_ohm_m2": 20.5, "resistivity_times_mean_free_path_along_worst_axis_1e-16_ohm_m2": 35.4}, "structure": {"cell": {"a": 6.548, "b": 4.128, "c": 7.387}, "sites": [["Sc", "4c", 0.0113, 0.25, 0.1956], ["Rh", "4c", 0.1557, 0.25, 0.5625], ["Ge", "4c", 0.2783, 0.25, 0.8867]], "relaxed_in": "r²SCAN", "starting_structure": "a calculated one from the Materials Project"}, "ground_state": {"method": "r²SCAN", "program": "dft", "energy_above_hull_meV_per_atom": 0, "magnetic_order": "none"}, "notes_on_the_results": {"notes": ["The plasma frequency is 3.01 eV along b, 2.66 along c and 2.17 along a, with a root mean square of 2.64.", "The resistivity times λ is 20.5 × 10⁻¹⁶ Ω m² along b, 29.4 along c and 35.4 along a, with a harmonic mean of 27.0."]}, "run_times": {"this_property": ["r²SCAN single point with band energies, 5 runs (12 atoms, 224 k-points): from 8 s (bands at 75 k-points) to 20 s (bands at 440 k-points) on 16 vCPUs (AMD EPYC), summing to 71 s.", "BoltzTraP2, band interpolation and Boltzmann transport, 3 runs (12 atoms, 8 bands): from 2 s (75 irreducible k-points) to 3 s (440 irreducible k-points) on 4 vCPUs (Intel Xeon), summing to 8 s.", "Together these used 19 vCPU-minutes."]}}